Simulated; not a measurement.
{"formula": "Ba2CrTiSe6", "space_group": "P-3m1", "property": "phonon spectrum", "method": {"name": "harmonic phonons by finite displacements in r²SCAN+rVV10", "program": "Our DFT code for the forces and phonopy 4.13 for the interpolation, with our own scripts for the force constants and sums", "known_error": "In our tests of r²SCAN, 11 of 136 crystals with a measured structure had an imaginary mode, and in 7 crystals whose lowest mode was at 20i to 73i cm⁻¹, VASP's lay within 9 cm⁻¹ of it."}, "notes": ["Its magnetic state has less symmetry than its space group, as has any distortion that comes with it, which can split modes, and where it makes two kinds of one named point, the softer is listed.", "The electrons are smeared by 0.15 eV, which weakens any anomaly that comes from the Fermi surface.", "The zone's boundary is listed only where a wave doubles the cell.", "r²SCAN can invent an imaginary mode in a magnetic metal: in our test it gave a stable ferromagnet (hcp Co) a large one, in two programs.", "The k-points can move a metal's low modes far: in our tests a denser mesh raised one by half in one metal, and made a large imaginary one real in another.", "A negative frequency is an imaginary one.", "The remaining notes are on the crystal's structure and ground state.", "Without a U, r²SCAN+rVV10 can turn an insulating sulfide or selenide with moments into a metal, as r²SCAN did GaV₄S₈ in our tests, though most such metals had no gap in HSE06 either.", "r²SCAN+rVV10 can give a metal moments that are too large, or that the real one lacks, and can choose the wrong order."], "caution": "Some of these results are doubtful; see the notes after them.", "structure": {"cell": {"a": 6.967, "c": 6.005}, "sites": [["Ba", "2d", "1/3", "2/3", 0.245], ["Cr", "1a", 0, 0, 0], ["Ti", "1b", 0, 0, 0.5], ["Se", "6i", 0.1688, 0.8312, 0.7539]], "relaxed_in": "r²SCAN+rVV10", "starting_structure": "a calculated one, made by putting other elements into a structure from the Materials Project or the Crystallography Open Database and relaxing it with the learned potential PET-OMat"}, "values": {"has_imaginary_modes": null, "highest_frequency_cm-1": 275, "optical_frequencies_at_gamma_cm-1": [49, 53, 54, 57, 57, 65, 66, 79, 79, 82, 111, 111, 117, 117, 118, 118, 155, 164, 164, 173, 176, 177, 178, 211, 248, 249, 275], "frequencies_at_zone_boundary_cm-1": {"M": [-17, 41, 46, 48, 51, 56, 58, 66, 73, 77, 84, 89, 100, 104, 109, 111, 120, 121, 125, 145, 161, 171, 175, 177, 177, 181, 199, 258, 263, 274], "A": [10, 11, 29, 29, 51, 52, 63, 64, 64, 69, 69, 71, 109, 113, 120, 120, 128, 128, 140, 140, 141, 141, 188, 196, 196, 197, 228, 231, 233, 240], "L": [36, 43, 44, 47, 57, 58, 61, 65, 66, 76, 88, 92, 101, 104, 111, 116, 124, 128, 143, 144, 151, 154, 177, 187, 201, 210, 233, 234, 236, 240]}, "dispersion_cm-1": {"(ζ, 0, 0)": {"ζ = 0": [0, 0, 0, 49, 53, 54, 57, 57, 65, 65, 79, 79, 82, 111, 111, 117, 117, 118, 118, 155, 164, 164, 173, 176, 177, 178, 211, 248, 249, 275], "ζ = 1/4*": [-10, 25, 46, 49, 52, 52, 57, 58, 66, 70, 81, 84, 90, 106, 110, 116, 120, 120, 122, 148, 163, 171, 173, 177, 178, 179, 204, 253, 257, 274], "ζ = 1/2": [-17, 41, 46, 48, 51, 56, 58, 66, 73, 77, 84, 89, 100, 104, 109, 111, 120, 121, 125, 145, 161, 171, 175, 177, 177, 181, 199, 258, 263, 274]}, "(ζ, ζ, 0)": {"ζ = 0": [0, 0, 0, 49, 53, 54, 57, 57, 65, 65, 79, 79, 82, 111, 111, 117, 117, 118, 118, 155, 164, 164, 173, 176, 177, 178, 211, 248, 249, 275], "ζ = 1/3": [-18, 48, 48, 49, 52, 52, 60, 66, 66, 77, 86, 88, 100, 101, 101, 118, 118, 124, 124, 142, 171, 171, 171, 177, 177, 179, 196, 262, 263, 276], "ζ = 1/2": [-17, 41, 46, 48, 51, 56, 58, 66, 73, 77, 84, 89, 100, 104, 109, 111, 120, 121, 125, 145, 161, 171, 175, 177, 177, 181, 199, 258, 263, 274]}, "(0, 0, ζ)": {"ζ = 0": [0, 0, 0, 49, 53, 54, 57, 57, 65, 65, 79, 79, 82, 111, 111, 117, 117, 118, 118, 155, 164, 164, 173, 176, 177, 178, 211, 248, 249, 275], "ζ = 1/4*": [-15, -15, 44, 50, 50, 52, 54, 63, 64, 68, 73, 73, 79, 115, 115, 122, 122, 127, 127, 143, 155, 155, 181, 187, 187, 189, 211, 241, 243, 263], "ζ = 7/24*": [-16, -16, 47, 47, 47, 52, 56, 63, 64, 72, 72, 75, 77, 116, 116, 124, 124, 130, 130, 139, 152, 152, 183, 189, 189, 192, 213, 239, 240, 259], "ζ = 1/2": [10, 11, 29, 29, 51, 52, 63, 64, 64, 69, 69, 71, 109, 113, 120, 120, 128, 128, 140, 140, 141, 141, 188, 196, 196, 197, 228, 231, 233, 240]}}, "density_of_states": {"bin_width_cm-1": 20, "percent_of_modes": [1, 4, 17, 13, 7, 11, 10, 7, 7, 8, 3, 3, 6, 3], "percent_imaginary": 0.5}, "mean_frequency_cm-1": null, "zero_point_energy_meV_per_atom": null, "vibrational_entropy_J_per_K_mol_atoms": null, "isochoric_heat_capacity_J_per_K_mol_atoms": null}, "ground_state": {"method": "r²SCAN+rVV10", "program": "our DFT code", "energy_above_hull_meV_per_atom": 41, "magnetic_order": "antiferromagnetic"}, "notes_on_the_results": {"notes": ["The force constants are from frozen waves at 6 distinct wavevectors, on a superlattice that is at least 12 Å across. The softest waves were calculated again with more k-points. One more wave was calculated, where the interpolation was imaginary.", "It isn't settled whether any mode is imaginary. The lowest calculated mode is 18i cm⁻¹ at K. That mode's stiffness is within the calculation's noise of zero. It has 81% of its kinetic energy on Se, and moves the atoms mostly along c.", "The sums over the modes don't count as values, since they need every mode to be real, which is in doubt. With every imaginary mode, which is 0.5% of all, taken as a real one of the same size, the sums over the zone give a mean frequency of 123 cm⁻¹, a zero-point energy of 22.8 meV per atom, and at 298 K an entropy of 42.9 and a heat capacity of 24.0 J/(K·mol of atoms).", "The forces are those of its calculated antiferromagnetic order at 0 K.", "The dispersion's lines are in the reciprocal axes of the conventional cell, and run from Γ up to the wave that doubles the primitive cell. A point with * is interpolated, which is least sure for the lowest branches, and can make a real mode imaginary. The moments make some equivalent directions unlike. Each line is only one of those, and its indices don't say which. Here the interpolation may well make the lowest modes too soft.", "The remaining notes are on the crystal's structure and ground state.", "A non-collinear magnetic order, of which none was calculated, is likely to be lower."]}, "run_times": {"this_property": ["Our DFT code, r²SCAN+rVV10 single point, 122 runs (spin-polarised): from 47 s (20 atoms, 144 k-points) to 15 min (40 atoms, 180 k-points) on 16 vCPUs, summing to 10 h.", "phonopy, phonon spectrum and thermal properties from given force constants (10 atoms): 2 s on 4 vCPUs (AMD EPYC).", "phonopy, phonon density of states from given force constants (10 atoms): 2 s on 4 vCPUs (AMD EPYC).", "phonopy, phonon dispersion from given force constants (10 atoms): 2 s on 4 vCPUs (AMD EPYC).", "Together these used 161 vCPU-hours."]}}